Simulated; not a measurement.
{"formula": "C7H11N3O3", "space_group": "P-1", "property": "relaxed structure and formation energy", "method": {"name": "r²SCAN+rVV10", "program": "dft", "known_error": "On molecular and organic crystals with hydrogen in our tests, none with a Hubbard U, it put 14 formation energies 0.1 eV per atom below their measured enthalpies, and made volumes 5% too small, on average. Its competing phases and elements may have used any of our builds. Put on one zero, their energies agreed within 0.13 meV per atom in nine of ten, but about one magnetic run in fifty ended in another state."}, "notes": ["The hull is built from a list of measured and predicted phases of these elements, in the same method. Most of those were relaxed by a learned potential and then loosely by DFT, which in a few left the potential's cell as it was.", "The formation energy leaves out zero-point energy, which matters with so much hydrogen, and in our tests those of compounds rich in N–H bonds lay 0.06 to 0.19 eV per atom below their measured enthalpies.", "The cohesive energy is relative to free atoms, and not to free molecules.", "An organic compound can lie far above the hull and still keep, since its bonds change only over high barriers.", "The groups are judged by their atoms' distances, and leave out bonds to metals.", "A label such as C1 counts that element's sites, in the structure's order.", "The formation energy is relative to graphite, H₂ molecules, O₂ molecules and N₂ molecules.", "Our list of phases has no other structure of this formula, so none was compared.", "In a crystal of molecules, the gap in r²SCAN+rVV10 was typically 35 to 45% narrower than by G₀W₀ in our tests."], "structure": {"cell": {"a": 6.432, "b": 7.66, "c": 9.589, "alpha": 105.45, "beta": 105.65, "gamma": 104.64}, "sites": [["C", "2i", 0.0636, 0.1972, 0.2388], ["C", "2i", 0.1009, 0.1829, 0.3801], ["C", "2i", 0.2224, 0.5399, 0.346], ["C", "2i", 0.2515, 0.3814, 0.6631], ["C", "2i", 0.264, 0.5322, 0.4919], ["C", "2i", 0.3491, 0.5876, 0.736], ["C", "2i", 0.4332, 0.6954, 0.9051], ["H", "2i", 0.012, 0.9285, 0.8667], ["H", "2i", 0.0549, 0.0467, 0.3976], ["H", "2i", 0.0678, 0.265, 0.8435], ["H", "2i", 0.0818, 0.3715, 0.1095], ["H", "2i", 0.1821, 0.8063, 0.1501], ["H", "2i", 0.2683, 0.676, 0.3277], ["H", "2i", 0.3522, 0.6087, 0.9625], ["H", "2i", 0.4159, 0.1271, 0.7262], ["H", "2i", 0.3803, 0.2661, 0.0412], ["H", "2i", 0.473, 0.9353, 0.6862], ["H", "2i", 0.3969, 0.8297, 0.9285], ["O", "2i", 0.0185, 0.7312, 0.086], ["O", "2i", 0.2125, 0.2479, 0.7177], ["O", "2i", 0.4583, 0.9227, 0.2745], ["N", "2i", 0.1221, 0.3742, 0.2227], ["N", "2i", 0.1996, 0.3508, 0.5079], ["N", "2i", 0.3548, 0.6739, 0.6314]], "relaxed_in": "r²SCAN+rVV10", "before_relaxation": {"source": "a measured one from the Crystallography Open Database", "space_group": "P-1", "cell": {"a": 6.556, "b": 7.786, "c": 9.68, "alpha": 105.91, "beta": 104.89, "gamma": 105.84}, "sites": [["C", "2i", 0.0574, 0.1978, 0.2387], ["C", "2i", 0.0935, 0.1855, 0.3778], ["C", "2i", 0.2224, 0.5379, 0.3463], ["C", "2i", 0.2512, 0.3841, 0.659], ["C", "2i", 0.2628, 0.5323, 0.4903], ["C", "2i", 0.3532, 0.5907, 0.7319], ["C", "2i", 0.4426, 0.6964, 0.8998], ["H", "2i", 0.013, 0.906, 0.853], ["H", "2i", 0.054, 0.069, 0.396], ["H", "2i", 0.067, 0.263, 0.852], ["H", "2i", 0.093, 0.364, 0.115], ["H", "2i", 0.152, 0.792, 0.142], ["H", "2i", 0.263, 0.647, 0.331], ["H", "2i", 0.3361, 0.6485, 0.9472], ["H", "2i", 0.418, 0.12, 0.725], ["H", "2i", 0.4245, 0.3119, 0.0476], ["H", "2i", 0.472, 0.956, 0.688], ["H", "2i", 0.4741, 0.8271, 0.9264], ["O", "2i", 0.0133, 0.7312, 0.0862], ["O", "2i", 0.214, 0.2534, 0.7139], ["O", "2i", 0.4587, 0.9153, 0.2707], ["N", "2i", 0.1205, 0.3735, 0.2229], ["N", "2i", 0.1962, 0.3529, 0.5058], ["N", "2i", 0.3578, 0.6742, 0.6288]]}}, "values": {"formation_energy_eV_per_atom": -0.365, "energy_above_hull_meV_per_atom": 167, "cohesive_energy_eV_per_atom": 4.64, "band_gap_eV": 2.12, "gap_is_direct": false, "least_direct_gap_eV": 2.15, "density_g_per_cm3": 1.5, "volume_Å3_per_atom": 8.56, "magnetic_order": "none", "covalent_groups_of_non_metals_per_formula_unit": {"C7H7N3O": 1, "H2O": 2}, "dimensions_of_bonding": 0, "is_polar": false, "nearest_neighbours_Å": {"H–O": 0.98, "H–N": 1.04, "C–H": 1.08, "C–O": 1.27, "C–N": 1.34}, "neighbours": {"C1, C2 and C3": "1 H at 1.08 Å, 1 C at 1.35 to 1.37 Å and 1 N at 1.34 to 1.37 Å (C–C–N 118 to 121°)", "C4": "1 O at 1.27 Å, 1 N at 1.37 Å and 1 C at 1.43 Å", "C5": "2 N at 1.34 and 1.41 Å and 1 C at 1.37 Å", "C6": "1 N at 1.34 Å and 2 C at 1.43 and 1.48 Å", "C7": "3 H (2 at 1.09 and 1 at 1.10 Å) and 1 C at 1.48 Å", "H1, H2, H6, H7, H9 and H11": "1 C at 1.08 to 1.10 Å", "H3 and H5": "1 O at 0.98 to 0.99 Å, facing 1 O at 1.69 to 1.71 Å (O–H···O 174 to 178°)", "H4": "1 N at 1.04 Å, facing 1 O at 1.69 Å (N–H···O 156°)", "H8": "1 O at 0.98 Å, facing 1 O at 1.78 Å (O–H···O 170°)", "H10": "1 O at 0.98 Å, facing 1 N at 1.82 Å (O–H···N 175°)", "O1 and O3": "2 H at 0.98 to 0.99 Å (107° apart)", "O2": "1 C at 1.27 Å", "N1": "1 H at 1.04 Å and 2 C at 1.34 and 1.37 Å (C–N–C 122°)", "N2": "3 C (2 at 1.37 and 1 at 1.41 Å)", "N3": "2 C at 1.34 Å (106° apart)"}, "lowest_mixture_of_other_formulas": [{"formula": "NH4CH2O2N", "space_group": "Ibam", "share_of_atoms": 0.458, "formation_energy_eV_per_atom": -0.731, "structure_is_from": "the Materials Project"}, {"formula": "NH3·H2O", "space_group": "Pbca", "share_of_atoms": 0.292, "formation_energy_eV_per_atom": -0.675}, {"formula": "C", "share_of_atoms": 0.25}], "energy_above_that_mixture_meV_per_atom": 167}, "measured": ["Measured at 90 K: a = 6.556 Å, b = 7.786 Å, c = 9.680 Å, α = 105.91°, β = 104.89° and γ = 105.84° (Suzuki et al., Chemistry Letters, 2006; COD 8000102). The relaxed volume is 3.7% smaller. In the measured cell, the relaxed fractional coordinates put every atom but H within 0.09 Å of its measured place, and every H within 0.52 Å. A measured place of H is often rough, above all where it was found with X-rays, which hardly see H and put it too near the atom that it is bonded to.", "Measured: volume 9.30 Å³/atom (293 K, diffraction).", "Measured: volume 8.89 Å³/atom (90 K, diffraction)."], "notes_on_the_results": {"notes": ["DFT reaches this structure both by itself and after a learned potential has taken the relaxation's first steps. No distortion of lower symmetry was looked for, except any that an order of spins or orbitals brings, so the crystal may be unstable against one.", "The strongest bonds, judged by their lengths, form separate C₇H₇ON₃ and H₂O groups, and the shortest contact between those is H–O at 1.69 Å. Between atoms other than H it is O–N at 2.67 Å.", "No moments survive from a start with parallel spins.", "The band gap is indirect, from a point near k = (0.14, 0.19, −0.06) to the zone-boundary point k = (0.5, 0, −0.5). The least direct gap lies at the zone-boundary point k = (0.5, 0, −0.5). Here k is in the reciprocal axes of the conventional cell."]}, "run_times": {"relaxation_and_ground_state": ["The learned potential PET-MAD, first guess at the structure, which DFT may not use (48 atoms): 31 s on 4 vCPUs (AMD EPYC).", "r²SCAN+rVV10 single point, 2 runs (48 atoms, 36 k-points, spin-polarised): 14 to 17 s each on 16 vCPUs (AMD EPYC).", "r²SCAN+rVV10 relaxation, 4 runs (48 atoms): from 9 s (18 k-points, 3 steps) to 35 s (36 k-points, 17 steps) on 16 vCPUs (AMD EPYC), summing to 89 s.", "r²SCAN+rVV10 single point with band energies, 3 runs (48 atoms, 36 k-points): from 13 s (bands at 15 k-points) to 20 s (bands at 117 k-points) on 16 vCPUs (AMD EPYC), summing to 48 s.", "Together these used 47 vCPU-minutes."]}}